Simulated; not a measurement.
{"formula": "K2U2VSe6", "space_group": "C2/m", "property": "refractive index and optical absorption", "method": {"name": "r²SCAN+rVV10 by independent particles, moved to HSE06's gap, without excitons, local fields, phonons or spin–orbit coupling", "program": "dft", "known_error": "In our test on PbTe, whose gap spin–orbit coupling nearly closes, this method falsely made it a solar cell of 28% efficiency."}, "notes": ["Spin–orbit coupling, which is left out, splits a partly filled f shell, and may change the gap and this spectrum markedly.", "HSE06 can open a false gap in a magnetic chalcogenide, pnictide or intermetallic compound of V, Cr, Fe, Co or Ni that is really a metal, or make a real gap far too wide: in one of our tests three times the measured one.", "The onsets share the error of HSE06's gap. We have no test on such magnets, and in our tests on four magnetic dioxides of actinides HSE06 missed the measured gap by 0.3 eV on average.", "Coordinates of k are in the reciprocal axes of the conventional cell.", "The remaining notes are on the crystal's structure and ground state.", "A partly filled 5f shell has several states in r²SCAN, and a calculation can end in one that is up to 0.1 eV per atom above the lowest, with another gap and another ranking of the magnetic orders.", "The ground state's moments on uranium are the spins alone, without the orbital moments that spin–orbit coupling brings. The real moments on uranium, and their order, may be quite different, or they may vanish.", "r²SCAN puts the filled 5f levels of uranium too high and the empty ones too low, so the real gap may be much wider than r²SCAN's.", "With spin–orbit coupling a gap in r²SCAN+rVV10 is usually too narrow, so it needn't be nearer the real one than the gap without.", "r²SCAN+rVV10 can choose the wrong magnetic order, or give one to a crystal that really has none."], "caution": "Some of these results are doubtful; see the notes after them.", "structure": {"cell": {"a": 6.984, "b": 12.019, "c": 8.077, "beta": 107.05}, "sites": [["K", "4g", 0, 0.1699, 0], ["U", "4h", 0, 0.3324, 0.5], ["V", "2c", 0, 0, 0.5], ["Se", "4i", 0.2493, 0, 0.2997], ["Se", "8j", 0.2297, 0.1581, 0.701]], "relaxed_in": "r²SCAN+rVV10", "starting_structure": "a calculated one from the Alexandria database"}, "values": {"refractive_index_at_long_wavelengths": 2.74, "electronic_permittivity": 7.7, "refractive_index_at_589_nm": 2.11, "refractive_index_at_589_nm_by_polarisation": {"along b": 0.88, "along a": 3.23, "perpendicular to the ab plane": 2.21}, "birefringence_at_long_wavelengths": 0.992, "birefringence_at_589_nm": 2.344, "abbe_number": null, "onset_of_direct_absorption_at_1_per_μm_eV": 1.85, "onset_above_band_gap_eV": 0.14, "onset_of_direct_absorption_at_10_per_μm_eV": 1.85, "direct_absorption_at_589_nm_per_μm": 40, "efficiency_of_an_ideal_solar_cell_0.5_μm_thick_by_direct_absorption_percent": 23.8}, "ground_state": {"method": "r²SCAN+rVV10", "program": "dft", "energy_above_hull_meV_per_atom": 36, "magnetic_order": "ferromagnetic", "kind_of_order_is_decided_in_this_method": false}, "notes_on_the_results": {"notes": ["Spin–orbit coupling takes much of r²SCAN+rVV10's gap, so this spectrum, which lacks it, may be far from the real one.", "Every transition is moved up by 1.64 eV, which makes the least direct gap 1.85 eV, as in HSE06. The band gap in HSE06 is 1.71 eV, and without phonons nothing is absorbed between the two.", "The transition across r²SCAN+rVV10's least direct gap, at the zone-boundary point k = (0.5, 0.5, 0), is weak: its Kane energy 2|p|²/m is 0.19 eV, as a mean over polarisations. No transition at that point up to 3.0 eV higher has a mean Kane energy of 1 eV. But absorption is strong just above that gap, so the transition across the least direct gap doesn't describe the edge.", "Some polarisation reaches 1 per μm at 1.85 eV, and at 2.47 eV all of them do, a spread of 0.62 eV. The first polarisation lies along a and the last perpendicular to the ab plane, 89° apart.", "Up to 9 eV, the mean ε₂, smoothed by 0.1 eV, has peaks of 18 at 1.9 eV and 6.5 at 5.2 eV.", "Light of 589 nm lies above the direct gap, so the index there is the real part of a complex one, which we haven't tested and which can change fast with the wavelength. The mean index doesn't rise from 656 nm to 486, where it is 5.13 and 2.09, so it has no Abbe number.", "The mean indices, the absorption, its onsets and the efficiency are from n and k averaged over the three principal polarisations, whose permittivities are the eigenvalues of the complex tensor. The electronic permittivity is the mean of those eigenvalues in the static limit, and so needn't be the mean index squared. At 589 nm the three polarisations have indices of 0.88, 2.21 and 3.23, and coefficients 4πk/λ of 43, 0.18 and 76 per μm. The onsets that are given for single polarisations are for linear ones, which needn't be these. Where the polarisations differ much, a real film or powder can be far from their mean, depending on its grains' size and orientation. Strong transitions at lower photon energies push at least one polarisation's ε₁ near or below zero there. Local fields and those transitions' lifetimes would move and weaken that resonance, so the values at this wavelength are only rough.", "Sunlight (AM1.5G) offers 22.2 mA/cm² above the band gap of 1.71 eV, of which a film 500 nm thick on a mirror, with no reflection at its front, absorbs 18.4 by direct transitions. With only the radiative loss of a perfect absorber with that gap, a film's efficiency would be 23.8%. That is as uncertain as the absorption near the edge.", "The shift exceeds the gap that it corrects, so the strength of the absorption near the edge is uncertain. Where that absorption is strong, the index is uncertain too, even at long wavelengths. In a magnet one shift for all transitions is crude, and those within an ion's own shell, which colour many such crystals, are missing. With uranium, spin–orbit coupling could lower the edge by anything from almost nothing to about 1.2 eV, and no value from this spectrum is corrected for that. If p, d or f levels of uranium form a band edge, spin–orbit coupling mixes them, which can brighten a weak or forbidden transition, though not one that parity forbids, and can shrink the spread between polarisations. r²SCAN+rVV10 misplaces the f levels of uranium, so the transitions from or to them are unreliable.", "The remaining notes are on the crystal's structure and ground state.", "The magnetic order is undecided, since the lowest states are too close to rank with confidence."]}, "run_times": {"this_property": ["HSE06 single point with band energies, 2 runs (11 atoms, 3×3×3 k-mesh, bands at 7 k-points, spin-polarised): 16 to 22 min each on 16 vCPUs.", "PBEsol+U single point, 6 runs (11 atoms, 12 k-points, spin-polarised): 25 s to 4.6 min each on 4 vCPUs (Intel Xeon), summing to 18 min.", "PBEsol+U search for the lowest filling of the orbitals (11 atoms, 12 k-points, spin-polarised, light settings): 9.2 min on 4 vCPUs (Intel Xeon).", "r²SCAN+rVV10 single point with independent-particle optics, 2 runs (11 atoms, 168 k-points, spin-polarised): 80 s (1 k-point for the optics, 44 empty bands) and 36 min (87 empty bands, k·p interpolation between the k-points) on 16 vCPUs.", "Together these used 22 vCPU-hours."]}}